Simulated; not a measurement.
{"formula": "Li3Ce3PaS8", "space_group": "R-3m", "property": "band gap", "method": {"name": "HSE06, without phonons or spin–orbit coupling", "program": "dft", "known_error": "We have no test on such magnets, and in our tests on four magnetic dioxides of actinides HSE06 missed the measured gap by 0.3 eV on average."}, "notes": ["HSE06 with spin–orbit coupling isn't set up here for magnets.", "Spin–orbit coupling, which is left out, splits a partly filled f shell, and may change this gap markedly.", "Coordinates of k are in the reciprocal axes of the conventional cell.", "The remaining notes are on the crystal's structure and ground state.", "Few compounds of Pa have been made, so a missing competing phase is likelier than usual.", "r²SCAN leaves the 4f electron of trivalent Ce at the Fermi level, which can make an insulator a metal. A partly filled 4f shell has several states in r²SCAN, and a calculation can end in one that is up to 0.1 eV per atom above the lowest.", "A partly filled 5f shell has several states in r²SCAN, and a calculation can end in one that is up to 0.1 eV per atom above the lowest, with another gap and another ranking of the magnetic orders.", "r²SCAN puts the filled 5f levels of protactinium too high and the empty ones too low, so the real gap may be much wider than r²SCAN's.", "The ground state's two gaps alone don't show whether spin–orbit coupling has inverted the bands.", "r²SCAN can choose the wrong magnetic order, or give one to a crystal that really has none."], "caution": "The crystal's structure or ground state is in some doubt; see the notes after the results.", "values": {"band_gap_eV": 1.4, "gap_type": "direct", "valence_top_at": "Γ", "conduction_bottom_at": "Γ", "least_direct_gap_eV": 1.4, "band_gap_with_spin_orbit_eV": null}, "structure": {"cell": {"a": 8.259, "c": 18.371}, "sites": [["Li", "9d", 0.5, 0, 0.5], ["Ce", "9e", 0.5, 0, 0], ["Pa", "3a", 0, 0, 0], ["S", "6c", 0, 0, 0.2491], ["S", "18h", 0.1586, 0.8414, 0.0823]], "relaxed_in": "r²SCAN", "starting_structure": "a calculated one from the Alexandria database"}, "ground_state": {"method": "r²SCAN", "program": "dft", "energy_above_hull_meV_per_atom": 59, "band_gap_eV": 0.31, "band_gap_with_spin_orbit_eV": 0.21, "magnetic_order": "ferromagnetic", "kind_of_order_is_decided_in_this_method": false}, "notes_on_the_results": {"notes": ["Both edges belong to the majority spin.", "The valence bands are as high at the zone-boundary point k = (0, 0, 1.5), to within 0.01 eV.", "The remaining notes are on the crystal's structure and ground state.", "The ground state's moments on protactinium are the spins alone, without the orbital moments that spin–orbit coupling brings. The real moments on protactinium, and their order, may be quite different, or they may vanish.", "The magnetic order is undecided, since the runs disagree on how the lowest states rank."]}, "run_times": {"this_property": ["HSE06 single point with band energies, 2 runs (15 atoms, 3×3×3 k-mesh, bands at 5 k-points, spin-polarised): 4.5 to 6.5 min each on 16 vCPUs.", "PBEsol+U single point, 2 runs (15 atoms, 9 k-points, spin-polarised): 9 s to 1.9 min each on 4 vCPUs (AMD EPYC).", "PBEsol+U search for the lowest filling of the orbitals (15 atoms, 9 k-points, spin-polarised, light settings): 2.2 min on 4 vCPUs (AMD EPYC).", "Together these used 3.2 vCPU-hours."]}}